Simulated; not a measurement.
{"formula": "Cu2O", "space_group": "P2_1/m", "property": "surface energy and work function", "of": {"face": "(1 2 0)", "terminations": ["half a plane of Cu, with O at 0.72 Å beneath it as cut", "half a plane of Cu, with O at 0.72 Å beneath it as cut"]}, "method": {"name": "r²SCAN on a slab", "program": "dft", "known_error": "In our r²SCAN tests, work functions were 0.2 eV too low on average and up to 0.7 (37 faces of 16 crystals), and five elements' mean surface energies within 21% of measurement; compounds' are untested."}, "notes": ["The surface stress is rough: in our test on one face of a metal, it went from 0.8 to 1.9 N/m with the mesh and the thickness.", "The cut leaves half of one plane on each side, and a face that ends in a whole plane can have very different values.", "The cut breaks 16.1 Cu–Cu (2.57 to 2.60 Å) and 10.7 Cu–O (1.86 to 1.88 Å) bonds per nm², for the two new faces together.", "The slab's two sides end in the same planes, but their atoms may lie differently, so its energy and stress are their means, and any pair of numbers has one for each.", "The slab is bare and stoichiometric. A learned potential (PET-OMat) chose its cut and starting positions, from which r²SCAN relaxed it, with its middle held. A reconstruction may have been missed, and no other thickness was tried.", "The remaining notes are on the crystal's structure and ground state.", "r²SCAN binds monovalent Cu in oxides too weakly against divalent Cu and the metal, by about 0.1 eV for each Cu atom in our test against measurement. So it makes Cu₂O unstable against CuO and Cu, though the real one is stable.", "r²SCAN puts Cu's and Ag's filled d levels too high, so such a compound's gap is typically 0.8 to 1.5 eV too narrow, and can close."], "caution": "Some of these results are doubtful; see the notes after them.", "structure": {"cell": {"a": 3.211, "b": 5.191, "c": 4.547, "beta": 99.09}, "sites": [["Cu", "2a", 0, 0, 0], ["Cu", "2d", 0.5, 0, 0.5], ["O", "2e", 0.1433, 0.25, 0.2929]], "relaxed_in": "r²SCAN", "starting_structure": "a calculated one from the Open Quantum Materials Database", "slab": {"atoms": 72, "thickness_A": 12.0, "surface_cell": {"a": 8.26, "b": 9.09, "gamma": 97.1}}}, "values": {"mean_surface_energy_J_per_m2": 0.62, "work_function_eV": null, "mean_tensile_surface_stress_averaged_over_directions_N_per_m": 0.1, "outer_atoms_move_out_from_slab_middle_A": [{"Cu": -1.63}, {"Cu": -1.25}]}, "ground_state": {"method": "r²SCAN", "program": "dft", "energy_above_hull_meV_per_atom": 162, "magnetic_order": "none"}, "notes_on_the_results": {"notes": ["The crystal has next to no gap, but the slab has one of 0.71 eV, and its Fermi level is taken at the middle of that. So its levels are unreliable, and aren't given as values.", "Relaxing forms new Cu–O bonds of 1.80 Å in place of severed ones.", "It moves Cu atoms by up to 1.9 Å, so the values are of a face that has rearranged, and may no longer end as it was cut.", "Another cut of this face gives 0.71 J/m², as the mean of its two sides.", "Another cut of this face gives 0.75 J/m².", "The remaining notes are on the crystal's structure and ground state.", "The crystal's relaxation began in space group P2_1 with 6 atoms in the primitive cell, and ended within 0.03 Å of the higher symmetry of space group P2_1/m.", "Another structure of this formula, a measured one (COD 9007497) in space group Pn-3m, lies 136 meV per atom below the crystal."]}, "run_times": {"this_property": ["The learned potential PET-OMat, first guess at the structure, which DFT may not use (6 atoms): 6 s on 4 vCPUs (AMD EPYC).", "The learned potential PET-OMat, screening and relaxations of candidate slabs, 4 runs (at most 112 atoms): from 2.0 min (1 face) to 9.0 min (14 faces) on 16 vCPUs (AMD EPYC), summing to 17 min.", "r²SCAN relaxation in a fixed cell, 6 runs (cell with vacuum): from 67 s (30 atoms, 56 k-points, 6 steps) to 3.9 min (72 atoms, 20 k-points, 6 steps) on 16 vCPUs (AMD EPYC), summing to 18 min.", "r²SCAN single point, 11 runs: from 20 s (6 atoms, 2,772 k-points) to 3.6 min (72 atoms, 42 k-points, cell with vacuum) on 16 vCPUs (AMD EPYC), summing to 19 min.", "r²SCAN single point with band energies, 5 runs (cell with vacuum): from 72 s (30 atoms, 132 k-points, bands at 28 k-points) to 4.5 min (60 atoms, 56 k-points, bands at 20 k-points) on 16 vCPUs (AMD EPYC), summing to 18 min.", "Together these used 19 vCPU-hours.", "These runs were for 6 cuts of its faces together."]}}